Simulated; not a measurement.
{"material": "amorphous Si₀.₆Tb₀.₄O₁.₈ on monolayer WS₂", "family": "amorphous insulators on monolayer channels", "design": {"channel": "WS2", "host": "Si", "guest": "Tb", "share": 0.4, "nitrogen": 0}, "what": "one cell of amorphous Si₀.₆Tb₀.₄O₁.₈", "formula": "Tb16O72Si24", "method": "Quenched from the melt with the learned potential PET-MAD, which also gave the vibrations, and relaxed with its cell in r²SCAN (our DFT code). The gap with vibrations is from one snapshot, so its difference from the gap at rest is noisy. A gap is at Γ. It passes over one filled level for every 20 anions, and up to as many empty ones that are spread over fewer than ten atoms. The optical permittivity is from r²SCAN in VASP.", "check_against_measurements": {"summary": "This method failed its check, against 20 barriers for holes by photoemission on MoS₂ and WS₂ of one or more layers. A change of insulator was 1.31 eV off (root mean square), where 0.5 was allowed and predicting no change gives 1.28. The values were 1.0 eV off, and the worst, one each of TiO₂ and ZnO, 2.5 eV. Three changes of channel on silica were 0.95 eV off, against 0.57. Six conduction edges by internal photoemission were from 0.4 eV too low to 1.4 eV too high. These figures are from before hydrogen was tethered to the anions in the melt. The channel's gap, which the barrier for electrons subtracts, is unchecked, as are the density, the permittivity and the bonds.", "properties": {}}, "known_limit": "Where our DFT code holds a lanthanide's 4f shell in the core, it uses pslibrary's PAW files with an added f projector. That projector was set by agreement with VASP, so a repeat in VASP isn't wholly independent.", "caveats": ["The learned potential treated Tb as Y. DFT has Tb with its 4f shell in the core, so the edges leave out any 4f levels.", "By our own rule, a cell is partly crystallised if its cations' strongest Bragg peak is over half a perfect crystal's. Glassy ones have 0.15 to 0.4 of it, and some lie between.", "The hybrid's gaps of these glasses can miss those of real films by about 2 eV either way. Silica's is 9.9 eV against a measured 8.9 (Afanas'ev and Stesmans, 2000)."], "quench_ps": 13.8, "partly_crystallised": false, "density_g_cm3": 4.274, "optical_permittivity_zz": 2.623, "gap_ev": {"r2scan": 4.753, "hse06": 5.795, "dielectric_dependent_pbe0": 7.79, "dielectric_dependent_pbe0_with_vibrations": 7.642}, "cations": {"Si": {"anions_around": 4.0, "median_bond_angstrom": 1.623}, "Tb": {"anions_around": 6.312, "median_bond_angstrom": 2.306}}, "largest_force_left_ev_angstrom": 0.055, "structure_from_learned_potential": {"lattice_angstrom": [[11.888, 0.0, 0.0], [0.0, 11.888, 0.0], [0.0, 0.0, 11.888]], "sites_fractional": [["O", 0.459, 0.4174, 0.1372], ["Si", 0.5525, 0.2587, 0.3736], ["Si", 0.138, 0.1116, 0.5453], ["Si", 0.1961, 0.4949, 0.2117], ["Tb", 0.39, 0.7963, 0.0414], ["O", 0.6458, 0.5837, 0.8789], ["O", 0.0632, 0.2132, 0.5956], ["O", 0.2651, 0.1512, 0.7303], ["Tb", 0.6545, 0.1722, 0.8689], ["O", 0.7343, 0.8108, 0.1726], ["O", 0.3904, 0.9875, 0.6696], ["Tb", 0.9388, 0.2594, 0.463], ["Si", 0.475, 0.2802, 0.1408], ["O", 0.9487, 0.7661, 0.8137], ["O", 0.6825, 0.3673, 0.8501], ["O", 0.5835, 0.4953, 0.6892], ["O", 0.0592, 0.5816, 0.5253], ["O", 0.5136, 0.5515, 0.3008], ["O", 0.3217, 0.3551, 0.6646], ["Si", 0.2676, 0.0172, 0.7165], ["Tb", 0.5177, 0.8787, 0.7685], ["Tb", 0.8479, 0.4143, 0.9255], ["Si", 0.8381, 0.4756, 0.1721], ["Si", 0.7043, 0.8266, 0.3035], ["O", 0.1714, 0.9091, 0.3214], ["O", 0.3796, 0.5782, 0.6901], ["Tb", 0.848, 0.9814, 0.1114], ["O", 0.9632, 0.9804, 0.2679], ["O", 0.0242, 0.1068, 0.8358], ["Si", 0.0157, 0.6445, 0.1546], ["O", 0.3012, 0.3003, 0.9128], ["Si", 0.1207, 0.7872, 0.3552], ["O", 0.9714, 0.6941, 0.0382], ["O", 0.4838, 0.6434, 0.1024], ["O", 0.8978, 0.5381, 0.8105], ["O", 0.0685, 0.7347, 0.2394], ["Tb", 0.8948, 0.6354, 0.4523], ["O", 0.7099, 0.8782, 0.7365], ["Tb", 0.7576, 0.6901, 0.7611], ["O", 0.1075, 0.5496, 0.1241], ["Si", 0.5737, 0.6275, 0.395], ["O", 0.257, 0.1499, 0.4937], ["Si", 0.0896, 0.0189, 0.3036], ["Tb", 0.169, 0.2955, 0.7941], ["O", 0.3727, 0.2102, 0.1879], ["O", 0.8505, 0.4273, 0.4722], ["O", 0.1527, 0.1142, 0.2351], ["O", 0.6397, 0.3468, 0.4345], ["Tb", 0.4059, 0.2056, 0.617], ["Si", 0.9598, 0.1804, 0.9287], ["O", 0.1548, 0.0006, 0.6299], ["O", 0.5741, 0.2607, 0.2383], ["O", 0.594, 0.7536, 0.3453], ["O", 0.5696, 0.8262, 0.9623], ["O", 0.5362, 0.0229, 0.8853], ["Si", 0.507, 0.6029, 0.6468], ["O", 0.9438, 0.9078, 0.9736], ["O", 0.9123, 0.5822, 0.2266], ["O", 0.7609, 0.5217, 0.0717], ["O", 0.8677, 0.6747, 0.6168], ["O", 0.4744, 0.4366, 0.8807], ["O", 0.2674, 0.5113, 0.5215], ["O", 0.5052, 0.6153, 0.5096], ["O", 0.1695, 0.4863, 0.7301], ["O", 0.0196, 0.7977, 0.4448], ["O", 0.8333, 0.2206, 0.9014], ["O", 0.6989, 0.5693, 0.4173], ["Si", 0.7357, 0.4357, 0.4018], ["Si", 0.4335, 0.3053, 0.8946], ["Si", 0.4435, 0.5423, 0.1836], ["O", 0.5076, 0.2531, 0.0076], ["O", 0.3113, 0.5673, 0.2053], ["O", 0.806, 0.7899, 0.3856], ["O", 0.6866, 0.0255, 0.0363], ["O", 0.9555, 0.1282, 0.0574], ["O", 0.6958, 0.9661, 0.3205], ["Si", 0.568, 0.9617, 0.0047], ["Tb", 0.0532, 0.2652, 0.1468], ["Si", 0.2396, 0.8074, 0.8532], ["Tb", 0.6613, 0.6775, 0.0434], ["O", 0.9169, 0.3851, 0.1121], ["O", 0.2209, 0.948, 0.8252], ["O", 0.2128, 0.7019, 0.409], ["O", 0.1469, 0.5061, 0.3387], ["O", 0.0593, 0.0597, 0.4394], ["O", 0.7846, 0.7528, 0.9402], ["O", 0.0332, 0.2995, 0.9348], ["O", 0.567, 0.7138, 0.6936], ["O", 0.8148, 0.1215, 0.4242], ["O", 0.1568, 0.7564, 0.76], ["Si", 0.916, 0.7779, 0.9456], ["Si", 0.7572, 0.9837, 0.6666], ["Si", 0.1729, 0.5768, 0.4523], ["Tb", 0.2648, 0.2418, 0.3239], ["O", 0.7138, 0.1012, 0.7126], ["O", 0.3753, 0.7918, 0.8481], ["O", 0.4667, 0.9519, 0.0944], ["O", 0.4287, 0.2786, 0.4235], ["O", 0.7642, 0.4193, 0.2704], ["O", 0.8939, 0.9688, 0.6436], ["Si", 0.5957, 0.4687, 0.8264], ["Si", 0.6956, 0.056, 0.4264], ["O", 0.5862, 0.1349, 0.4292], ["O", 0.0385, 0.281, 0.3276], ["Si", 0.2849, 0.485, 0.6557], ["Tb", 0.9017, 0.935, 0.4557], ["Tb", 0.0291, 0.6205, 0.7143], ["Tb", 0.025, 0.9363, 0.7785], ["O", 0.2084, 0.3642, 0.187], ["O", 0.4888, 0.236, 0.7886], ["O", 0.7073, 0.97, 0.5336], ["O", 0.2153, 0.7901, 0.9848]]}, "structure_after_r2scan": {"lattice_angstrom": [[12.2, -0.301, -0.057], [-0.301, 11.879, 0.241], [-0.057, 0.241, 11.725]], "sites_fractional": [["O", 0.4469, 0.4064, 0.1395], ["Si", 0.5589, 0.246, 0.3738], ["Si", 0.1315, 0.1144, 0.5451], ["Si", 0.2, 0.5007, 0.2165], ["Tb", 0.3974, 0.7838, 0.0446], ["O", 0.6519, 0.5826, 0.8756], ["O", 0.0624, 0.2104, 0.5988], ["O", 0.26, 0.1431, 0.7388], ["Tb", 0.6555, 0.1736, 0.8617], ["O", 0.7387, 0.8107, 0.1654], ["O", 0.3804, 0.9893, 0.6692], ["Tb", 0.9252, 0.2583, 0.4771], ["Si", 0.477, 0.2729, 0.1399], ["O", 0.9749, 0.779, 0.8145], ["O", 0.6812, 0.3686, 0.8475], ["O", 0.5828, 0.4986, 0.6859], ["O", 0.0573, 0.5832, 0.5256], ["O", 0.5115, 0.5353, 0.303], ["O", 0.3147, 0.3556, 0.6628], ["Si", 0.2613, 0.0107, 0.7176], ["Tb", 0.5153, 0.8797, 0.7611], ["Tb", 0.8428, 0.4229, 0.9263], ["Si", 0.8385, 0.4802, 0.176], ["Si", 0.706, 0.8194, 0.2974], ["O", 0.1642, 0.9235, 0.3206], ["O", 0.3829, 0.5729, 0.6959], ["Tb", 0.8472, 0.9829, 0.1082], ["O", 0.9576, 0.9808, 0.2691], ["O", 0.0297, 0.1311, 0.8445], ["Si", 0.0248, 0.6454, 0.1541], ["O", 0.3069, 0.2934, 0.9141], ["Si", 0.1188, 0.7957, 0.3523], ["O", 0.9782, 0.6957, 0.0363], ["O", 0.4944, 0.6311, 0.0972], ["O", 0.8914, 0.5513, 0.8072], ["O", 0.0791, 0.7399, 0.2332], ["Tb", 0.8946, 0.6326, 0.4523], ["O", 0.7092, 0.8818, 0.7427], ["Tb", 0.7584, 0.6961, 0.7519], ["O", 0.1111, 0.5507, 0.1259], ["Si", 0.5722, 0.6161, 0.3936], ["O", 0.2487, 0.1559, 0.4943], ["Si", 0.0795, 0.0262, 0.3063], ["Tb", 0.1687, 0.2899, 0.7999], ["O", 0.3792, 0.1918, 0.1855], ["O", 0.8441, 0.4289, 0.4855], ["O", 0.1392, 0.1311, 0.2408], ["O", 0.6449, 0.3316, 0.4405], ["Tb", 0.3973, 0.2081, 0.6213], ["Si", 0.9577, 0.1988, 0.9315], ["O", 0.148, 0.0003, 0.6309], ["O", 0.5761, 0.2624, 0.2365], ["O", 0.5962, 0.7408, 0.3333], ["O", 0.5756, 0.8249, 0.9544], ["O", 0.5359, 0.0218, 0.8793], ["Si", 0.5049, 0.603, 0.6461], ["O", 0.9443, 0.9137, 0.9724], ["O", 0.9214, 0.5826, 0.2288], ["O", 0.7635, 0.5291, 0.0748], ["O", 0.8755, 0.6963, 0.6117], ["O", 0.4799, 0.4341, 0.8809], ["O", 0.2636, 0.5255, 0.5262], ["O", 0.5005, 0.6139, 0.5066], ["O", 0.1678, 0.4787, 0.732], ["O", 0.0153, 0.7968, 0.4356], ["O", 0.8354, 0.2283, 0.8919], ["O", 0.6911, 0.561, 0.4263], ["Si", 0.7334, 0.4324, 0.411], ["Si", 0.4357, 0.3015, 0.8944], ["Si", 0.4449, 0.5324, 0.1819], ["O", 0.5102, 0.2507, 0.0075], ["O", 0.3185, 0.5677, 0.2008], ["O", 0.8027, 0.7828, 0.3828], ["O", 0.6903, 0.0272, 0.0248], ["O", 0.9496, 0.1395, 0.0603], ["O", 0.6963, 0.9568, 0.3145], ["Si", 0.5734, 0.9577, 0.9986], ["Tb", 0.043, 0.28, 0.1562], ["Si", 0.2421, 0.7931, 0.8574], ["Tb", 0.6671, 0.6797, 0.037], ["O", 0.9067, 0.39, 0.114], ["O", 0.2097, 0.93, 0.8222], ["O", 0.2092, 0.7167, 0.4134], ["O", 0.1501, 0.519, 0.3406], ["O", 0.0517, 0.0595, 0.4424], ["O", 0.7981, 0.7505, 0.9293], ["O", 0.029, 0.3197, 0.9385], ["O", 0.5653, 0.7161, 0.6901], ["O", 0.8149, 0.1132, 0.42], ["O", 0.1811, 0.7204, 0.7642], ["Si", 0.9261, 0.7814, 0.942], ["Si", 0.754, 0.9879, 0.6653], ["Si", 0.1704, 0.5872, 0.4559], ["Tb", 0.2789, 0.2352, 0.3173], ["O", 0.7089, 0.1045, 0.702], ["O", 0.3766, 0.7977, 0.8523], ["O", 0.4804, 0.9396, 0.0946], ["O", 0.439, 0.2613, 0.4247], ["O", 0.7637, 0.4269, 0.2783], ["O", 0.8881, 0.9829, 0.6473], ["Si", 0.5979, 0.4686, 0.8244], ["Si", 0.6976, 0.0454, 0.4191], ["O", 0.5915, 0.1189, 0.4168], ["O", 0.0025, 0.2918, 0.3293], ["Si", 0.2814, 0.486, 0.6597], ["Tb", 0.8979, 0.9256, 0.4615], ["Tb", 0.0339, 0.6232, 0.716], ["Tb", 0.0192, 0.9621, 0.784], ["O", 0.2077, 0.3681, 0.2023], ["O", 0.4873, 0.2375, 0.7873], ["O", 0.7058, 0.9601, 0.5327], ["O", 0.2239, 0.774, 0.9923]]}, "run_times": ["r²SCAN and HSE06 on the channel in our DFT code, 2 runs (3 to 12 atoms): 22 to 28 s each on 16 vCPUs (AMD EPYC, Intel Xeon).", "melt, quench and vibrations of the glass with PET-MAD, 6 runs (112 atoms): 1,760 to 2,272 s each on 4 vCPUs (AMD EPYC, Intel Xeon).", "r²SCAN relaxation of the glass in our DFT code, 6 runs (112 atoms): 105 to 449 s each on 16 vCPUs (AMD EPYC, Intel Xeon).", "levels of the glass in our DFT code, once with HSE06 and twice with dielectric-dependent PBE0, 6 runs (112 atoms): 232 to 529 s each on 16 vCPUs (AMD EPYC, Intel Xeon).", "melt and quench of the film with PET-MAD, 16 runs (124 atoms): 1,040 to 4,933 s each on 4 vCPUs (AMD EPYC, Intel Xeon).", "relaxation of the sheet on the film with PET-MAD and D3, 16 runs (160 atoms): 317 to 821 s each on 4 vCPUs (AMD EPYC, Intel Xeon).", "r²SCAN+rVV10 relaxation of the stack in our DFT code, 16 runs (160 atoms): 62 to 259 s each on 16 vCPUs (AMD EPYC, Intel Xeon)."]}